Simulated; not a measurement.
{"formula": "Rb2LiAlP2", "space_group": "Ibam", "property": "relaxed structure and formation energy", "method": {"name": "r²SCAN+rVV10", "program": "dft"}, "notes": ["A learned potential took the relaxation's first steps, and DFT finished it. No distortion of lower symmetry was looked for, except any that an order of spins or orbitals brings, so the crystal may be unstable against one.", "The hull is built from a list of measured and predicted phases of these elements, in the same method. Most of those were relaxed by a learned potential and then loosely by DFT, which in a few left the potential's cell as it was.", "The formation energy is relative to bcc Rb, bcc Li, fcc Al and black P (measured enthalpies usually start from red P or else from white P, which lies higher).", "Our list of phases has no other structure of this formula, so none was compared.", "The gap in r²SCAN+rVV10 is typically 20 to 30% too narrow, by our tests."], "structure": {"cell": {"a": 6.224, "b": 15.324, "c": 6.141}, "sites": [["Rb", "8j", 0.2244, 0.1756, 0], ["Li", "4a", 0, 0, 0.25], ["Al", "4b", 0.5, 0, 0.25], ["P", "8j", 0.2193, 0.4161, 0]], "relaxed_in": "r²SCAN+rVV10", "before_relaxation": {"source": "a calculated one, made by putting other elements into a structure from the Materials Project or the Crystallography Open Database and relaxing it with the learned potential PET-OMat", "space_group": "Ibam", "cell": {"a": 6.28, "b": 15.617, "c": 6.238}, "sites": [["Rb", "8j", 0.2269, 0.1716, 0], ["Li", "4a", 0, 0, 0.25], ["Al", "4b", 0.5, 0, 0.25], ["P", "8j", 0.2197, 0.418, 0]]}}, "values": {"formation_energy_eV_per_atom": -0.768, "energy_above_hull_meV_per_atom": 0, "cohesive_energy_eV_per_atom": 3.12, "band_gap_eV": 2.26, "gap_is_direct": false, "least_direct_gap_eV": 2.53, "density_g_per_cm3": 3.03, "volume_Å3_per_atom": 24.41, "magnetic_order": "none", "dimensions_of_bonding": 3, "is_polar": false, "nearest_neighbours_Å": {"Al–P": 2.42, "Li–P": 2.66, "Rb–P": 3.39}, "neighbours": {"Rb": "5 P (3 at 3.39, 1 at 3.44 and 1 at 3.69 Å), 2 Li at 3.40 Å and 2 Al at 3.54 Å [1 more P at 3.99 Å]", "Li": "4 P at 2.66 Å, 2 Li at 3.07 Å and 2 Al at 3.11 Å [LiP₄ tetrahedron, angles 98 to 122°]", "Al": "4 P at 2.42 Å, 2 Al at 3.07 Å and 2 Li at 3.11 Å [AlP₄ tetrahedron, angles 101 to 116°]", "P": "2 Al at 2.42 Å, 2 Li at 2.66 Å and 5 Rb (3 at 3.39, 1 at 3.44 and 1 at 3.69 Å)"}, "shortest_distances_of_other_pairs_Å": {"Rb–Rb": 3.84}, "lowest_mixture_of_other_formulas": [{"formula": "Rb3Al2P3", "space_group": "P2_1/m", "share_of_atoms": 0.593, "formation_energy_eV_per_atom": -0.727, "structure_is_by_analogy": true}, {"formula": "Li3P", "space_group": "P6_3/mmc", "share_of_atoms": 0.222, "formation_energy_eV_per_atom": -0.792, "structure_is_from": "the Materials Project"}, {"formula": "Rb6AlP3", "space_group": "P2_1/m", "share_of_atoms": 0.185, "formation_energy_eV_per_atom": -0.518, "structure_is_by_analogy": true}], "energy_above_that_mixture_meV_per_atom": -65}, "notes_on_the_results": {"notes": ["Through its 4 P, Li shares edges with 2 Li and 2 Al, and corners with 4 Al. Through its 4 P, Al shares edges with 2 Li and 2 Al, and corners with 4 Li. That count leaves out Rb.", "The relaxed crystal is itself among the listed phases, one from OQMD.", "No moments survive from a start with parallel spins.", "The band gap is indirect, from a point near k = (0.47, 0, 0) to a point near k = (0, 1, 0.41). The least direct gap lies at a point near k = (0, 0, 0.58). Here k is in the reciprocal axes of the conventional cell."], "on_the_method": {"known_error": "On compounds with a large volume per atom in our tests, it missed measured formation enthalpies by 0.06 eV per atom and volumes by 1.7% on average. Its competing phases and elements may have used any of our builds. Put on one zero, their energies agreed within 0.13 meV per atom in nine of ten, but about one magnetic run in fifty ended in another state."}}, "run_times": {"relaxation_and_ground_state": ["The learned potential PET-MAD, first guess at the structure, which DFT may not use (12 atoms): 14 s on 4 vCPUs (AMD EPYC).", "r²SCAN+rVV10 single point, 2 runs (12 atoms): 11 s (32 k-points, spin-polarised) and 12 s (147 k-points) on 4 vCPUs (AMD EPYC).", "r²SCAN+rVV10 relaxation (12 atoms, 32 k-points, 5 steps): 12 s on 4 vCPUs (AMD EPYC).", "r²SCAN+rVV10 single point with band energies, 2 runs (12 atoms, 32 k-points): 6 s (bands at 52 k-points) and 14 s (bands at 62 k-points) on 16 vCPUs.", "Together these used 8.6 vCPU-minutes."]}}